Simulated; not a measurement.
{"formula": "BaY2F8", "space_group": "C2/m", "property": "electronic permittivity and Born charges", "method": {"name": "HSE06 perturbation theory, with the ions held, on the structure from r²SCAN", "program": "dft", "known_error": "In our tests of HSE06 on 19 crystals without moments, the electronic permittivity was typically 2% from the measured one, and at worst 35% too low."}, "notes": ["The indices and the reflectance, at normal incidence, hold well below the gap and above the vibrations, and the polarisability is by Clausius and Mossotti's relation. A single permittivity is a mean over directions, and the single index and the reflectance follow from the mean electronic permittivity. The principal indices are listed lowest first, and the birefringence is their spread.", "Tensors have x along a and y in the plane of a and b, and a Born tensor is that of the atom at its site's listed position, with a row for each direction of the field. An element's sites are numbered in the structure's order.", "The structure's stability wasn't tested in HSE06.", "The remaining notes are on the crystal's structure and ground state.", "The gap of a halide in r²SCAN is typically 25 to 35% too narrow, by our tests."], "values": {"electronic_permittivity": 2.37, "refractive_index": 1.54, "principal_refractive_indices": [1.528, 1.539, 1.553], "birefringence": 0.025, "reflectance_below_the_gap": 0.045, "electronic_polarisability_Å3_per_formula_unit": 11.5, "electronic_permittivity_tensor": [[2.37, 0, -0.01], [0, 2.41, 0], [-0.01, 0, 2.34]], "born_charges_e": [{"site": "Ba", "mean": 2.68, "tensor": [[2.59, 0, 0.05], [0, 2.77, 0], [0.1, 0, 2.67]]}, {"site": "Y", "mean": 3.68, "tensor": [[3.74, 0, -0.07], [0, 3.79, 0], [-0.12, 0, 3.52]]}, {"site": "F1", "mean": -1.27, "tensor": [[-0.78, 0, 0.17], [0, -1.15, 0], [0.2, 0, -1.87]]}, {"site": "F2", "mean": -1.24, "tensor": [[-1.1, 0, -0.27], [0, -1.59, 0], [-0.25, 0, -1.03]]}, {"site": "F3", "mean": -1.26, "tensor": [[-1.58, 0.04, 0.08], [0.06, -1.22, 0.04], [0.06, 0.05, -0.97]]}]}, "measured": ["Measured: refractive index 1.51 (monoclinic, at 1000 nm, average over directions)."], "structure": {"cell": {"a": 6.979, "b": 10.497, "c": 4.267, "beta": 99.88}, "sites": [["Ba", "2a", 0, 0, 0], ["Y", "4h", 0, 0.3239, 0.5], ["F", "4g", 0, 0.2587, 0], ["F", "4i", 0.3913, 0, 0.2216], ["F", "8j", 0.1873, 0.1398, 0.5629]], "relaxed_in": "r²SCAN", "starting_structure": "a calculated one from the Materials Project"}, "ground_state": {"method": "r²SCAN", "program": "dft", "energy_above_hull_meV_per_atom": 0, "magnetic_order": "none"}, "run_times": {"this_property": ["HSE06 single point (11 atoms, 24 k-points): 8 s on 16 vCPUs (AMD EPYC).", "HSE06 DFPT permittivity and Born charges with their ground state (11 atoms, 24 k-points, further k-points of its own for the field's response): 30 s on 16 vCPUs (AMD EPYC).", "Together these used 10 vCPU-minutes."]}}